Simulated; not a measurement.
{"formula": "AlTa3N4", "space_group": "Pm-3m", "property": "surface energy and work function", "of": {"face": "(1 1 1)", "terminations": ["half a plane of N, with AlTa3 at 1.26 Å beneath it as cut", "half a plane of N, with AlTa3 at 1.26 Å beneath it as cut"]}, "method": {"name": "r²SCAN on a slab", "program": "dft", "known_error": "In our r²SCAN tests, work functions were 0.2 eV too low on average and up to 0.7 (37 faces of 16 crystals), and five elements' mean surface energies within 21% of measurement; compounds' are untested."}, "notes": ["The surface stress is rough: in our test on one face of a metal, it went from 0.8 to 1.9 N/m with the mesh and the thickness.", "The cut leaves half of one plane on each side, and a face that ends in a whole plane can have very different values.", "The cut breaks 27.4 Ta–N (2.18 Å), 18.3 Al–Ta (3.08 Å), 18.3 Ta–Ta (3.08 Å) and 9.1 Al–N (2.18 Å) bonds per nm², for the two new faces together.", "The slab's two sides end in the same planes, but their atoms may lie differently, so its energy and stress are their means, and any pair of numbers has one for each.", "The slab is bare and stoichiometric. A learned potential (PET-OMat) chose its cut and starting positions, from which r²SCAN relaxed it, with its middle held. A reconstruction may have been missed, and no other thickness was tried.", "The values leave out spin–orbit coupling."], "caution": "Some of these results are doubtful; see the notes after them.", "structure": {"cell": {"a": 4.356}, "sites": [["Al", "1a", 0, 0, 0], ["Ta", "3c", 0, 0.5, 0.5], ["N", "1b", 0.5, 0.5, 0.5], ["N", "3d", 0.5, 0, 0]], "relaxed_in": "r²SCAN", "starting_structure": "an ordered model of a disordered alloy, made by putting other elements into a structure from the Materials Project or the Crystallography Open Database and relaxing it with the learned potential PET-OMat", "slab": {"atoms": 40, "thickness_A": 12.6, "surface_cell": {"a": 6.16, "b": 6.16, "gamma": 60.0}}}, "values": {"mean_surface_energy_J_per_m2": null, "work_function_eV": [4.34, 4.31], "mean_tensile_surface_stress_averaged_over_directions_N_per_m": 2.8, "outer_atoms_move_out_from_slab_middle_A": [{"N": -0.25}, {"N": -0.32}]}, "ground_state": {"method": "r²SCAN", "program": "dft", "energy_above_hull_meV_per_atom": 570, "magnetic_order": "none"}, "notes_on_the_results": {"notes": ["Relaxed in a learned potential, the crystal would itself distort in this face's cell. That may have lowered the surface energy by up to 0.74 J/m², so it isn't given as a value. The slab's free planes may have distorted too, so its other values are less sure.", "Relaxing moves Al atoms by up to 1.1 Å, so the values are of a face that has rearranged, and may no longer end as it was cut.", "The atoms of so soft a crystal can stay where the learned potential left them, with forces under the limit, so the outer atoms' moves are unsure.", "Another cut of this face, which the learned potential puts about as low or lower, wasn't calculated to the end or failed a check."]}, "run_times": {"this_property": ["The learned potential PET-OMat, first guess at the structure, which DFT may not use (8 atoms): 9 s on 4 vCPUs (AMD EPYC).", "The learned potential PET-OMat, screening and relaxations of candidate slabs, 3 runs (at most 112 atoms): from 53 s to 81 s (both of those: 1 face) on 16 vCPUs, summing to 3.2 min.", "r²SCAN relaxation in a fixed cell, 4 runs (cell with vacuum): from 20 s (24 atoms, 81 k-points, 9 steps) to 58 s (40 atoms, 36 k-points, 10 steps) on 16 vCPUs (AMD EPYC), summing to 2.6 min.", "r²SCAN single point, 4 runs (cell with vacuum): from 9 s (24 atoms, 169 k-points) to 40 s (40 atoms, 81 k-points) on 16 vCPUs (AMD EPYC), summing to 1.9 min.", "r²SCAN single point, 3 runs (8 atoms): from 17 s (2,535 k-points) to 39 s (2,574 k-points) on 4 vCPUs (AMD EPYC), summing to 92 s.", "Together these used 2.2 vCPU-hours.", "These runs were for 4 cuts of its faces together."]}}